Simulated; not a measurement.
{"reaction": "LaCp3(SMe2) → LaCp3 + Me2S", "what": "Loss of SMe2 from tris(cyclopentadienyl)(dimethyl sulfide)lanthanum as a neutral molecule, in the gas", "ligands": {"Cp": "cyclopentadienyl", "SMe2": "dimethyl sulfide"}, "about": "Each species is calculated as one uncharged molecule in vacuum, in its lowest form found, whatever its form in a real solid, liquid or vapour. Molecules are chosen to fill series, and some have never been made.", "series": ["Loss of L from LaCp3L as a neutral molecule, in the gas"], "method": {"program": "The DFT code, in Gaussian basis sets, with all electrons and scalar relativity (X2C).", "structures": "Shapes, conformers and spins were searched with the learned potential OrbMol-v2. The lowest few of each spin were then relaxed in PBE0-D3(BJ), which also gave the harmonic vibrations. That used x2c-TZVPPall on C and H, and the energies' basis on other atoms.", "energies": "Single points on those structures, each with a search for lower electronic states, in x2c-TZVPPall (quadruple zeta from K on) with added diffuse functions, and with no counterpoise correction. Open shells are unrestricted, and so is a singlet where that lowers it. Each species has the spin that is lowest in ωB97M-V, which is the main method. ωB97M(2) is a double hybrid.", "CCSD(T)": "On restricted Hartree–Fock orbitals, in x2c-TZVPPall, plus MP2's change on going to x2c-QZVPPall with added diffuse functions. Hf to Hg instead have cc-pwCVTZ-PP and cc-pwCVQZ-PP, with core potentials. The valence is correlated, with any shells just under it, and the rest is frozen. It isn't extrapolated to a complete basis.", "thermal_terms": "An ideal gas at 1 bar, of rigid rotors with PBE0-D3(BJ)'s unscaled harmonic vibrations. The entropy of modes under about 100 cm⁻¹ is damped by Grimme's formula. Only one conformer counts, so entropies and free energies of floppy molecules are rough. All the methods share these terms, and the spin–orbit shift.", "charges_and_bond_orders": "Intrinsic charges and spin populations come from the DFT code's own form of intrinsic atomic orbitals, and bond orders are Wiberg–Mayer indices in similar orbitals.", "spin_orbit_coupling": "Its shift is that of self-consistent two-component PBE0, in a triple-zeta basis with spin–orbit core potentials on heavy atoms. A light degenerate radical has its first-order lowering instead, and a free F, Cl or Br atom has its hydride's shift plus that lowering (an atom's from the DFT code's built-in PBE atom)."}, "check_against_measurements": "This reaction counts as unchecked, as the check had too few cases like it. On 25 measured binding enthalpies of neutral ligands (mostly CO on transition metals, and amines and ethers on group 13), ωB97M-V is off by a mean of 13 kJ/mol (12%), and misses the marks that were set beforehand.", "check_of_the_search": "Of 139 random reactions that were searched again, with 2.5 times the effort and other random starts, 0 of 263 species and 2 of 32 saddles came out over 4 kJ/mol lower. The largest fall in a barrier was 41 kJ/mol (13%). The reaction enthalpies moved by a mean of 0.1 kJ/mol (0.04%). That leaves out 1 whose repeat hadn't ended.", "products_less_reactants": {"enthalpy_at_298_K_kJ_per_mol": {"ωB97M-V": 70.9, "PBE0-D3(BJ)": 69.0, "r²SCAN-D4": 67.2, "ωB97M(2)": 72.2, "CCSD(T)": 72.1}, "agreement": "The 5 values agree on its sign. They span 5 kJ/mol, or 7% of ωB97M-V's.", "its_parts_kJ_per_mol": {"ωB97M-V electronic energy": 76.8, "spin–orbit shift": 0.0, "PBE0-D3(BJ) zero-point energy": -4.7, "heating to 298 K": -1.2}, "PBE0-D3(BJ)_entropy_at_298_K_J_per_mol_K": 158, "ωB97M-V_Gibbs_energy_at_1_bar_kJ_per_mol": {"298 K": 24, "500 K": -10, "700 K": -43}, "D3(BJ)_dispersion's_part_of_PBE0's_value_kJ_per_mol": 30.5}, "the_broken_bond_in_PBE0-D3(BJ)": {"ligand": "SMe2", "distances_Å": {"La–S": 3.067}, "bond_order": 0.36, "relaxed_force_constant_N_per_m": 41, "ligand's_intrinsic_charge_e": 0.2, "ligand's_Bader_charge_e": 0.05, "electronic_energy_to_part_the_unrelaxed_fragments_kJ_per_mol": 80, "their_relaxation_afterwards_kJ_per_mol": {"the rest": -4, "the ligand": 0}}, "ceilings_on_the_rate": {"method": "A rough ceiling, as no path was searched: the equilibrium constant, times the rate at which the two products would rejoin if every collision of hard spheres 5 Å across did so, and at most kT/h. A barrier to rejoining, a change of spin or the need to line up makes the real rate lower, perhaps by powers of ten. It's the forward rate alone, in the high-pressure limit, so a small molecule at a reactor's pressure can be far slower, and a surface far faster. The rates aren't checked against measurements, and an error of 10 kJ/mol changes one 8-fold at 300 °C. The methods share their entropies, whose error can be tenfold too, and isn't in the spread.", "200 °C": {"log10_of_the_rate_per_s": {"ωB97M-V": 10.3, "PBE0-D3(BJ)": 10.5, "r²SCAN-D4": 10.7, "ωB97M(2)": 10.2, "CCSD(T)": 10.2}, "spread_across_methods_in_powers_of_ten": 0.6, "in_ωB97M-V": {"set_by": "the products' parting", "ΔH_kJ_per_mol": 68, "log10_of_the_prefactor_of_exp(−ΔH/RT)_per_s": 17.8}}, "300 °C": {"log10_of_the_rate_per_s": {"ωB97M-V": 11.7, "PBE0-D3(BJ)": 11.9, "r²SCAN-D4": 12.0, "ωB97M(2)": 11.6, "CCSD(T)": 11.6}, "spread_across_methods_in_powers_of_ten": 0.5, "in_ωB97M-V": {"set_by": "the products' parting", "ΔH_kJ_per_mol": 66, "log10_of_the_prefactor_of_exp(−ΔH/RT)_per_s": 17.7}}, "400 °C": {"log10_of_the_rate_per_s": {"ωB97M-V": 12.6, "PBE0-D3(BJ)": 12.8, "r²SCAN-D4": 12.9, "ωB97M(2)": 12.5, "CCSD(T)": 12.5}, "spread_across_methods_in_powers_of_ten": 0.4, "in_ωB97M-V": {"set_by": "the products' parting", "ΔH_kJ_per_mol": 65, "log10_of_the_prefactor_of_exp(−ΔH/RT)_per_s": 17.7}}}, "species": [{"species": "LaCp3(SMe2)", "name": "tris(cyclopentadienyl)(dimethyl sulfide)lanthanum", "formula": "C17H21LaS", "spin": "singlet", "starts_relaxed": {"by the learned potential": 48, "by DFT, until clearly higher": 1}, "in_PBE0-D3(BJ)": {"bonds_to_the_centre": [{"ligand": "Cp", "count": 2, "binds": "by 5 of its 5 possible donor atoms", "distances_Å": {"La–C": [2.816, 2.821, 2.835, 2.847, 2.849]}, "sum_of_those_bonds'_orders": 1.02, "ligand's_intrinsic_charge_e": -0.4}, {"ligand": "Cp", "count": 1, "binds": "by 5 of its 5 possible donor atoms", "distances_Å": {"La–C": [2.811, 2.811, 2.836, 2.849, 2.856]}, "sum_of_those_bonds'_orders": 1.03, "ligand's_intrinsic_charge_e": -0.4}, {"ligand": "SMe2", "count": 1, "distances_Å": {"La–S": 3.067}, "bond_order": 0.36, "relaxed_force_constant_N_per_m": 41, "ligand's_intrinsic_charge_e": 0.2}], "angles_degrees": {"Cp–La–Cp": [119], "Cp–La–S": [94, 95, 100]}, "centre's_charge_e": {"intrinsic": 1.01, "Bader": 1.86}, "dipole_moment_D": 3.86, "highest_filled_level_eV": -5.7, "orbital_gap_eV": 5.23, "zero_point_energy_kJ_per_mol": 860.9, "entropy_at_298_K_J_per_mol_K": 625, "strongest_harmonic_infrared_bands_[cm⁻¹,km/mol]": [[255, 46], [770, 211], [779, 380], [788, 129], [1039, 74]], "atoms_Å": "La 0.000 0.000 0.000; C -1.052 0.195 2.641; C -1.177 1.495 2.101; C -2.157 1.452 1.095; C -2.629 0.126 1.002; C -1.954 -0.645 1.967; H -0.411 -0.102 3.459; H -0.635 2.375 2.417; H -2.492 2.288 0.499; H -3.402 -0.227 0.334; H -2.102 -1.697 2.155; C 1.343 -2.508 -0.248; C 1.125 -2.091 -1.573; C -0.261 -2.130 -1.816; C -0.897 -2.586 -0.641; C 0.093 -2.815 0.329; H 2.303 -2.632 0.234; H 1.885 -1.797 -2.282; H -0.749 -1.884 -2.748; H -1.959 -2.737 -0.513; H -0.069 -3.173 1.335; C 0.302 2.714 -0.822; C 1.621 2.247 -0.702; C 1.848 1.300 -1.725; C 0.666 1.185 -2.474; C -0.296 2.049 -1.910; H -0.170 3.452 -0.191; H 2.349 2.596 0.016; H 2.773 0.775 -1.915; H 0.520 0.548 -3.334; H -1.303 2.201 -2.271; C 3.861 -0.032 1.106; S 2.312 -0.139 2.010; C 2.399 1.391 2.947; H 3.899 0.879 0.511; H 4.700 -0.068 1.800; H 3.906 -0.892 0.441; H 3.275 1.378 3.595; H 1.501 1.445 3.560; H 2.431 2.255 2.285"}}, {"species": "LaCp3", "name": "tris(cyclopentadienyl)lanthanum", "formula": "C15H15La", "spin": "singlet", "starts_relaxed": {"by the learned potential": 32, "by DFT, until clearly higher": 1}, "in_PBE0-D3(BJ)": {"bonds_to_the_centre": [{"ligand": "Cp", "count": 3, "binds": "by 5 of its 5 possible donor atoms", "distances_Å": {"La–C": [2.808, 2.81, 2.814, 2.815, 2.832]}, "sum_of_those_bonds'_orders": 1.06, "ligand's_intrinsic_charge_e": -0.38}], "angles_degrees": {"Cp–La–Cp": [120]}, "centre's_charge_e": {"intrinsic": 1.15, "Bader": 1.88}, "dipole_moment_D": 0.01, "highest_filled_level_eV": -5.94, "orbital_gap_eV": 4.54, "zero_point_energy_kJ_per_mol": 657.5, "entropy_at_298_K_J_per_mol_K": 501, "strongest_harmonic_infrared_bands_[cm⁻¹,km/mol]": [[230, 32], [263, 60], [783, 587], [793, 90], [1039, 93]], "atoms_Å": "La 0.000 0.000 0.000; C -1.678 0.941 -2.046; C -0.981 -0.130 -2.630; C 0.368 0.259 -2.779; C 0.499 1.575 -2.300; C -0.761 1.994 -1.834; H -2.733 0.961 -1.811; H -1.404 -1.080 -2.923; H 1.156 -0.336 -3.221; H 1.406 2.159 -2.287; H -0.994 2.967 -1.423; C 2.585 -0.332 1.067; C 2.692 0.777 0.198; C 1.975 1.843 0.767; C 1.424 1.395 1.987; C 1.813 0.057 2.177; H 3.047 -1.299 0.923; H 3.238 0.803 -0.733; H 1.873 2.835 0.350; H 0.839 1.990 2.676; H 1.560 -0.564 3.022; C -1.232 -2.513 0.309; C -2.313 -1.632 0.126; C -2.390 -0.798 1.256; C -1.367 -1.179 2.152; C -0.651 -2.237 1.567; H -0.924 -3.291 -0.376; H -2.965 -1.597 -0.734; H -3.130 -0.027 1.427; H -1.177 -0.741 3.121; H 0.187 -2.757 2.007"}}, {"species": "Me2S", "name": "dimethyl sulfide", "formula": "C2H6S", "smiles": "CSC", "spin": "singlet"}], "run_times": ["search over shapes, conformers and spins, with the learned potential OrbMol-v2, 3 runs (9 to 40 atoms): 14 to 462 s each on 4 vCPUs (AMD EPYC).", "PBE0-D3(BJ) relaxations and vibrations, in the DFT code, 2 runs (31 to 40 atoms): 278 to 1,091 s each on 16 vCPUs (AMD EPYC).", "single points in four functionals, with PBE0's charges and bond orders, in the DFT code, 2 runs (31 to 40 atoms): 197 to 577 s each on 16 vCPUs (AMD EPYC).", "PBE0-D3(BJ) relaxations and vibrations, in the DFT code (9 atoms): 12 s on 4 vCPUs (AMD EPYC).", "single points in four functionals, with PBE0's charges and bond orders, in the DFT code (9 atoms): 29 s on 4 vCPUs (AMD EPYC).", "PBE0 single points without and with spin–orbit coupling, in the DFT code, 2 runs (31 to 40 atoms): 15 to 63 s each on 16 vCPUs (AMD EPYC).", "CCSD(T) in a triple-zeta basis, and MP2 in a quadruple-zeta one, in the DFT code, 2 runs (31 to 40 atoms): 145 to 327 s each on one H200.", "PBE0 single points without and with spin–orbit coupling, in the DFT code (9 atoms): 4 s on 4 vCPUs (AMD EPYC).", "CCSD(T) in a triple-zeta basis, and MP2 in a quadruple-zeta one, in the DFT code (9 atoms): 10 s on 8 vCPUs (AMD EPYC).", "PBE0-D3(BJ) single points of the two unrelaxed fragments, in the DFT code (31 atoms): 40 s on 16 vCPUs (AMD EPYC)."]}